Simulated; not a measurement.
{"formula": "Rb3Np(PO4)2", "space_group": "P-3m1", "property": "electric field gradients and quadrupole couplings", "method": {"name": "r²SCAN+U (U = 1 eV on Np)", "program": "dft", "known_error": "In our tests on 74 crystals, none a known magnet or with a U, 83 quadrupole couplings lay typically 10% from the measured ones, but small ones can be far off, and in four salts with nearly degenerate d orbitals Fe's Mössbauer splittings were mostly 1.6 to 3 times too large."}, "notes": ["The gradients are for atoms at rest. Vzz is the tensor's principal value of largest size. A coupling is the size of eQVzz/h, for the isotope's tabulated quadrupole moment Q (Stone, IAEA, INDC(NDS)-0833, 2021). A site's number counts its element's sites in the structure's order.", "Spin–orbit coupling is left out, which can move the gradients at and beside Np. In our tests it moved some heavy elements' by next to nothing, and Bi's in Bi₂Se₃ by over half.", "The gradients are those of the magnetic state, whose order, uneven filling of the orbitals or slight distortion can give a site a gradient or an asymmetry that the structure's symmetry forbids. Where it makes a site's atoms differ, the largest is given. An NQR line leaves out the hyperfine field of that order, which would split it.", "The remaining notes are on the crystal's structure and ground state.", "The ground state's moments on neptunium are the spins alone, without the orbital moments that spin–orbit coupling brings. The real moments on neptunium, and their order, may be quite different, or they may vanish.", "With spin–orbit coupling a gap in r²SCAN+U is usually too narrow, so it needn't be nearer the real one than the gap without.", "r²SCAN+U can choose the wrong magnetic order, or give one to a crystal that really has none."], "caution": "The crystal's structure or ground state is in some doubt; see the notes after the results.", "structure": {"cell": {"a": 5.881, "c": 8.019}, "sites": [["Rb", "1a", 0, 0, 0], ["Rb", "2d", "1/3", "2/3", 0.2642], ["Np", "1b", 0, 0, 0.5], ["P", "2d", "1/3", "2/3", 0.7394], ["O", "2d", "1/3", "2/3", 0.9275], ["O", "6i", 0.1904, 0.8096, 0.67]], "relaxed_in": "r²SCAN+U (U = 1 eV on Np)", "starting_structure": "a calculated one from the Alexandria database"}, "values": {"sites": {"Rb1": {"Vzz_1e21_V_per_m2": 0.65, "asymmetry": 0.0, "Vzz_axis": "along c", "isotope": "87Rb", "quadrupole_coupling_size_MHz": 2.11, "highest_NQR_line_MHz": 1.06}, "Rb2": {"Vzz_1e21_V_per_m2": -0.085, "asymmetry": 0.01, "Vzz_axis": "along c (towards a neighbouring O)", "isotope": "87Rb", "quadrupole_coupling_size_MHz": 0.273, "highest_NQR_line_MHz": 0.136}, "Np": {"Vzz_1e21_V_per_m2": null}, "P": {"Vzz_1e21_V_per_m2": -2.88, "asymmetry": 0.0}, "O1": {"Vzz_1e21_V_per_m2": 7.43, "asymmetry": 0.0, "isotope": "17O", "quadrupole_coupling_size_MHz": 4.6, "highest_NQR_line_MHz": 1.38}, "O2": {"Vzz_1e21_V_per_m2": 8.48, "asymmetry": 0.02, "isotope": "17O", "quadrupole_coupling_size_MHz": 5.25, "highest_NQR_line_MHz": 1.57}}}, "ground_state": {"method": "r²SCAN+U", "program": "dft", "energy_above_hull_meV_per_atom": 3, "magnetic_order": "antiferromagnetic", "kind_of_order_is_decided_in_this_method": false}, "notes_on_the_results": {"notes": ["In 10²¹ V/m², Vzz comes out as +15.6 (asymmetry 0.00) at Np. That isn't given as a value, since the f shell may be partly filled, and this calculation can't be relied on for which of its orbitals are filled.", "The remaining notes are on the crystal's structure and ground state.", "The magnetic order is undecided, since the lowest states are too close to rank with confidence.", "The gap depends on the order: in r²SCAN+U and on the same k-points, another state, with a net moment of 4.0 μB per formula unit, has a gap that is 0.07 eV narrower.", "The electrons with a U may settle in several states, and this is the lowest that a search found in this cell."]}, "run_times": {"this_property": ["r²SCAN+U single point with electric field gradients (28 atoms, 120 k-points, spin-polarised): 61 s on 16 vCPUs (Intel Xeon)."]}}